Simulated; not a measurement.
{"molecule": "Se(NEtMe)2", "what": "The cross section and rate for the ionisation of bis(ethylmethylamido)selenium by electrons, with its polarisability, in the gas", "formula": "C6H16N2Se", "ligands": {"NEtMe": "ethylmethylamido"}, "about": "Each species is calculated as one molecule in vacuum, in its lowest form found. Molecules are chosen to fill series, and some have never been made.", "series": ["The ions of M(NEtMe)2, in the gas", "The ions of Se(NEtMe)X, in the gas", "The ions of SeX2, in the gas", "The ions of SeH₂₋ₙ(NEtMe)ₙ, in the gas", "The ions of SeCl₂₋ₙ(NEtMe)ₙ, in the gas", "The ions of Se(NH2)₂₋ₙ(NEtMe)ₙ, in the gas", "The ions of Se(NHMe)₂₋ₙ(NEtMe)ₙ, in the gas", "The ions of Se(NEtMe)₂₋ₙ(OH)ₙ, in the gas"], "method": {"structure": "The lowest form found of the neutral, a singlet, from starts that the learned potential OrbMol-v2 proposed. It was relaxed in ωB97X-D3(BJ), in PySCF.", "cross_section": "The binary-encounter-Bethe (BEB) model of Kim and Rudd (Phys. Rev. A 50, 3954), a formula with no fitted constant, on the binding and kinetic energies of Hartree–Fock orbitals from PySCF 2.15.1. Those are in def2-TZVP. The level with the largest share (99%) of the orbital that ωB97X-D3(BJ)'s ion lacks is moved to ωB97M-V's vertical ionisation energy, as is any that lies above that, and the others keep Hartree–Fock's energies, which are often too deep. The rates depend strongly on those levels, so they're rougher than the peak. It's the total over all the ions that a collision gives, but leaves out excitation followed by autoionisation. Orbitals of like energies are listed together. Atoms beyond Ne have that basis uncontracted, and SBKJC core potentials, after Huo and Kim (Chem. Phys. Lett. 319, 576). Ionisation from those cores is left out.", "on_G₀W₀'s_levels": "The same sum, on ωB97X-D3(BJ)'s orbitals in that basis, with their binding energies from PySCF's G₀W₀ (density-fitted, by analytic continuation), and with no level moved. Each estimates a band of the photoelectron spectrum, without spin–orbit coupling, though beyond about 20 eV a real band often breaks up into satellites. Levels that DFT puts deeper than 40 eV only keep DFT's energies, and are marked so. A level's make-up is Löwdin's, in the free atoms' orbitals.", "dipole_and_polarisability": "ωB97M-V without its VV10 term, in PySCF, with all electrons in x2c-TZVPPall and diffuse functions. The polarisability is the electronic part alone, from the dipole in small static fields."}, "checks_against_measurements": ["On 13 measured peak cross sections of main-group molecules (etchants, CO2 and halides of Si, Ga, Ge and Sn), BEB on Hartree–Fock's levels is off by a mean of 1.54 Å² (20.6%), and it misses the limits that were set beforehand (20% in values, 50% in their differences, and 85% of those with the right sign). Its mean signed error is -9.8%, and its largest is 3.71 Å². Its differences between related molecules are 38% off, and 10 of the 11 that are clearly not zero have the right sign. On those 13, BEB on G₀W₀'s levels is off by 22.7%, and misses the limits too. On 7 more (alcohols, oxides of nitrogen and C2H2), which are too few to judge, the two are off by 12.5% and 20.6%, or 16.1% and 19.5% with a rough value for SiMe4.", "The rates, and the cross sections away from the peak, aren't checked.", "On 240 measured photoelectron bands up to 20 eV, of 50 small closed-shell molecules with no metal (matched in order), G₀W₀ is off by a mean of 0.24 eV (1.6%) and at most 1.0 eV, which passes the limit of 3% that was set beforehand. On 58 measured first bands of closed shells, many with heavy atoms, G₀W₀ is off by a mean of 0.15 eV (1.3%) and at most 0.5 eV, which passes the limit of 3% that was set beforehand. Radicals' aren't checked.", "On 16 measured polarisabilities (of hydrides, halides, three metallocenes and OsO4), ωB97M-V is off by a mean of 0.31 Å³ (3.6%), which passes the limit of 6% that was set beforehand, as do its trends. It had no case like this one, so this counts as unchecked."], "vertical_ionisation_energy_eV": {"ωB97M-V": 7.96, "PBE0-D3(BJ)": 7.64, "r²SCAN-D4": 7.43, "B2GP-PLYP-D3(BJ)": 7.86, "CCSD(T)": 7.92}, "Hartree–Fock_orbitals_[binding_eV,kinetic_eV,electrons]": [[8.8, 20.6, 2], [9.3, 45.1, 2, "moved to the ionisation energy"], [10.6, 42.4, 2], [11.9, 29.6, 2], [13.1, 31.2, 2], [13.5, 33.1, 6], [13.9, 31.3, 2], [14.3, 30.1, 2], [14.8, 28.3, 2], [15.1, 29.6, 2], [15.6, 26.5, 2], [16.1, 27.6, 2], [16.3, 31.4, 2], [16.9, 31.0, 2], [17.3, 27.7, 4], [17.7, 26.9, 2], [20.6, 34.1, 2], [22.0, 36.2, 2], [23.7, 34.1, 2], [24.5, 36.8, 2], [25.7, 29.0, 2], [27.5, 36.0, 4], [32.5, 46.8, 2], [33.4, 41.8, 2], [305.8, 435.9, 12], [423.5, 601.9, 4]], "BEB_cross_section_Å²": {"8 eV": 0.00645, "10 eV": 0.641, "12 eV": 1.59, "15 eV": 3.66, "20 eV": 8.78, "30 eV": 16.6, "50 eV": 23.1, "70 eV": 24.5, "100 eV": 23.8, "200 eV": 18.8, "500 eV": 11.0, "1000 eV": 6.62}, "its_peak": {"eV": 74, "Å²": 24.5}, "BEB_rate_coefficient_for_Maxwellian_electrons_m³_per_s": {"kT = 2 eV": {"value": 8.7e-16, "with_the_methods'_highest_and_lowest_ionisation_energies": [8.7e-16, 1e-15]}, "kT = 3 eV": {"value": 5.8e-15, "with_the_methods'_highest_and_lowest_ionisation_energies": [5.8e-15, 6.4e-15]}, "kT = 5 eV": {"value": 3.4e-14, "with_the_methods'_highest_and_lowest_ionisation_energies": [3.4e-14, 3.6e-14]}, "kT = 10 eV": {"value": 1.7e-13, "with_the_methods'_highest_and_lowest_ionisation_energies": [1.7e-13, 1.7e-13]}}, "on_G₀W₀'s_levels": {"G₀W₀_levels_[binding_eV,kinetic_eV,electrons,make-up]": [[8.2, 46.1, 2, "75% N 2p"], [8.4, 21.5, 2, "91% Se 4p"], [9.4, 43.9, 2, "64% N 2p"], [11.2, 30.3, 2, "37% Se 4p, 22% C 2p"], [12.3, 31.5, 2, "49% C 2p, 42% H 1s"], [12.6, 36.0, 2, "66% C 2p, 21% H 1s"], [12.7, 32.5, 4, "48% C 2p, 35% H 1s"], [13.1, 32.0, 2, "60% C 2p, 30% H 1s"], [13.5, 30.8, 2, "53% C 2p, 33% H 1s"], [14.0, 29.5, 4, "57% C 2p, 31% H 1s"], [14.6, 26.9, 2, "58% C 2p, 32% H 1s"], [14.9, 28.5, 2, "55% C 2p, 24% H 1s"], [15.1, 31.7, 2, "52% C 2p, 20% H 1s"], [15.7, 29.8, 4, "53% C 2p, 20% H 1s"], [16.1, 27.9, 4, "48% C 2p, 20% N 2p"], [18.5, 35.7, 2, "31% C 2p, 28% H 1s"], [19.6, 37.0, 2, "28% H 1s, 25% C 2s"], [21.0, 36.7, 2, "34% C 2s, 29% H 1s"], [21.7, 37.8, 2, "36% C 2s, 29% H 1s"], [22.6, 29.5, 2, "28% C 2s, 27% Se 4s"], [24.0, 36.3, 4, "50% C 2s, 24% H 1s"], [27.6, 47.6, 2, "44% N 2s, 26% C 2s"], [28.3, 41.3, 2, "43% N 2s, 20% C 2s"], [279.9, 435.5, 12, "99% C 1s", "DFT's"], [392.3, 601.4, 4, "100% N 1s", "DFT's"]], "BEB_cross_section_Å²": {"10 eV": 0.818, "12 eV": 1.98, "15 eV": 4.74, "20 eV": 10.8, "30 eV": 19.6, "50 eV": 26.4, "70 eV": 27.6, "100 eV": 26.6, "200 eV": 20.8, "500 eV": 12.0, "1000 eV": 7.25}, "its_peak": {"eV": 70, "Å²": 27.6}, "BEB_rate_coefficient_for_Maxwellian_electrons_m³_per_s": {"kT = 2 eV": 1.1e-15, "kT = 3 eV": 7.3e-15, "kT = 5 eV": 4.2e-14, "kT = 10 eV": 2e-13}, "agreement": "Its first level, at 8.17 eV, is 3% above ωB97M-V's vertical ionisation energy. Its peak is 13% above that on Hartree–Fock's levels, and its rate at kT = 3 eV is 25% above theirs."}, "in_ωB97M-V": {"dipole_moment_D": 1.75, "mean_polarisability_Å³": 18.2}, "atoms_in_ωB97X-D3(BJ)_Å": "Se 0.000 0.000 0.000; C -3.984 0.884 0.181; C -2.686 0.354 0.786; N -1.499 1.005 0.236; C -1.330 2.396 0.624; H -3.968 0.780 -0.915; H -4.845 0.318 0.572; H -4.152 1.945 0.422; H -2.599 -0.722 0.579; H -2.718 0.469 1.889; H -1.288 2.529 1.724; H -0.402 2.790 0.189; H -2.165 3.007 0.244; C 2.354 1.493 1.649; C 1.315 0.693 2.421; N 0.696 -0.381 1.644; C -0.084 -1.289 2.472; H 2.857 2.203 2.324; H 3.112 0.823 1.217; H 1.901 2.064 0.826; H 0.547 1.371 2.846; H 1.806 0.209 3.284; H -0.515 -2.083 1.847; H 0.572 -1.757 3.227; H -0.908 -0.781 3.010", "run_times": ["ωB97X-D3(BJ) relaxations of a neutral species, with its vibrations, and its single points in four functionals and with spin–orbit coupling, and its ions at that structure, its Hartree–Fock orbitals and its dipole in small fields, in PySCF (25 atoms): 1,780 s on 8 vCPUs (AMD EPYC).", "ωB97X-D3(BJ) single points of a neutral and its cation, with the neutral's Hartree–Fock orbitals and G0W0 levels, in PySCF (25 atoms): 350 s on 8 vCPUs (Intel Xeon)."]}